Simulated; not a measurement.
{"formula": "LaCuMgFeO6", "space_group": "Pc", "property": "surface energy and band edges", "of": {"face": "(0 1 0)", "termination": "O, with O at 0.08 Å and La at 0.95 Å beneath it as cut"}, "method": {"name": "r²SCAN on a slab, with HSE06 for the band edges that are marked so", "program": "dft", "known_error": "Magnets with a gap are untested, and on ten faces of other crystals ionisation energies were on average 0.8 eV too low in r²SCAN and 0.4 eV off in HSE06, and up to 1.7 and 1.1 too low."}, "notes": ["The slab was started in the crystal's magnetic order, and no other was tried at the face.", "The band edges are the crystal's own, and leave out the face's states in the gap.", "The moments are sizes, for each element's outermost atoms, however deep those lie. Each is within a sphere whose radius is about 0.4 of its atom's shortest bond, so a change in that bond at the face changes the value by that alone.", "The cut breaks 14.9 La–O (2.53 to 2.55 Å), 5.0 Cu–O (1.96 Å) and 5.0 Fe–O (1.91 Å) bonds per nm², for the two new faces together.", "The slab's atoms weren't shaken in DFT, so any distortion that orders the orbitals at the face may have been missed. In our tests with a U on six faces whose ions have a choice of orbitals, shaking lowered two surface energies, by 12 and 23%.", "The slab is bare and stoichiometric. A learned potential (PET-OMat) chose its cut and starting positions, from which r²SCAN relaxed it, with its middle held. A reconstruction may have been missed.", "The remaining notes are on the crystal's structure and ground state.", "r²SCAN binds monovalent Cu in oxides too weakly against divalent Cu and the metal, by about 0.1 eV for each Cu atom in our test against measurement. So it makes Cu₂O unstable against CuO and Cu, though the real one is stable.", "r²SCAN can choose the wrong magnetic order, or give one to a crystal that really has none."], "caution": "Some of these results are doubtful; see the notes after them.", "structure": {"cell": {"a": 5.151, "b": 5.315, "c": 9.368, "beta": 123.4}, "sites": [["La", "2a", 0, 0.2164, 0], ["Cu", "2a", 0.2421, 0.2442, 0.7491], ["Mg", "2a", 0.4528, 0.3064, 0.4957], ["Fe", "2a", 0.7417, 0.2567, 0.2518], ["O", "2a", 0.0365, 0.4899, 0.8118], ["O", "2a", 0.0922, 0.0538, 0.3064], ["O", "2a", 0.4296, 0.4921, 0.1982], ["O", "2a", 0.4907, 0.0386, 0.6898], ["O", "2a", 0.5831, 0.293, 0.0255], ["O", "2a", 0.8261, 0.2369, 0.472]], "relaxed_in": "r²SCAN", "starting_structure": "a calculated one from the Alexandria database", "slab": {"atoms": 160, "thickness_A": 21.3, "surface_cell": {"a": 9.37, "b": 9.36, "gamma": 66.7}}}, "values": {"surface_energy_J_per_m2": 1.22, "ionisation_energy_eV": 5.66, "electron_affinity_eV": 5.15, "ionisation_energy_hse06_eV": 6.83, "electron_affinity_hse06_eV": 5.33, "gap_at_face_eV": 0.22, "filled_surface_states_above_valence_top_eV": 0.19, "empty_surface_states_below_conduction_bottom_eV": 0.11, "tensile_surface_stress_averaged_over_directions_N_per_m": 2.4, "outer_atoms_move_out_from_slab_middle_A": {"O": -0.27}, "moment_within_spheres_of_topmost_atoms_μB": {"Cu": 0.03, "Fe": 2.73}, "their_moment_within_spheres_in_the_crystal_μB": {"Cu": 0.56, "Fe": 2.46}}, "ground_state": {"method": "r²SCAN", "program": "dft", "energy_above_hull_meV_per_atom": 81, "magnetic_order": "antiferromagnetic"}, "notes_on_the_results": {"notes": ["Those differ slightly, which adds to the error of any difference between the runs, and can by itself fail a check.", "In r²SCAN+U (U = 2.5 eV on Fe) the crystal has a gap of 0.22 eV. Here it's relaxed and cut without the U, which our slabs keep only for closed shells, or for magnets with a clear gap. The slab's d or f electrons may still have settled in other orbitals than the crystal's, which isn't checked directly.", "Another cut of this face gives 1.08 J/m².", "Another cut of this face, which the learned potential puts about as low or lower, wasn't calculated to the end or failed a check.", "The remaining notes are on the crystal's structure and ground state.", "In rougher runs, whose k-points may differ, another magnetic order lies only 3.5 meV per Cu or Fe atom above the one that is given, and has a gap in r²SCAN that is about 0.3 eV narrower.", "Without a U, the gap in r²SCAN of a compound with moments on an open d shell can be several times too narrow."]}, "run_times": {"this_property": ["The learned potential PET-OMat, first guess at the structure, which DFT may not use (40 atoms): 11 s on 4 vCPUs (Intel Xeon).", "The learned potential PET-OMat, screening and relaxations of candidate slabs, 5 runs: from 7 s (at most 96 atoms) to 10 min (at most 200 atoms, 11 faces) on 16 vCPUs (AMD EPYC), summing to 17 min.", "r²SCAN single point, 20 runs (spin-polarised): from 57 s (40 atoms, 90 k-points) to 18 min (240 atoms, 6 k-points, cell with vacuum) on 16 vCPUs, summing to 2.1 h.", "r²SCAN single point, 6 runs (spin-polarised, cell with vacuum): from 5.0 min (120 atoms, 66 k-points) to 24 min (240 atoms, 24 k-points) on 32 vCPUs, summing to 71 min.", "r²SCAN relaxation in a fixed cell, 10 runs (spin-polarised, cell with vacuum): from 4.5 min (120 atoms, 9 k-points, 8 steps) to 15 min (80 atoms, 28 k-points, 11 steps) on 16 vCPUs, summing to 1.7 h.", "r²SCAN relaxation in a fixed cell, 4 runs (spin-polarised, cell with vacuum): from 7.0 min (240 atoms, 6 k-points, 5 steps) to 25 min (240 atoms, 12 k-points, 5 steps) on 32 vCPUs, summing to 52 min.", "r²SCAN single point with band energies (240 atoms, 24 k-points, bands at 14 k-points, spin-polarised, cell with vacuum): 19 min on 32 vCPUs (AMD EPYC).", "r²SCAN single point with band energies, 5 runs (spin-polarised): from 16 s (40 atoms, 48 k-points, bands at 1 k-point) to 17 min (160 atoms, 9 k-points, bands at 14 k-points, cell with vacuum) on 16 vCPUs, summing to 45 min.", "HSE06 single point with band energies (40 atoms, 16 k-points, bands at 3 k-points, spin-polarised): 2.4 min on 16 vCPUs (Intel Xeon).", "HSE06 single point, 3 runs (spin-polarised, cell with vacuum): from 8.4 min (80 atoms, 8 k-points) to 33 min (120 atoms, 4 k-points) on 16 vCPUs, summing to 55 min.", "r²SCAN relaxation in a fixed cell (120 atoms, 9 k-points, spin-polarised, cell with vacuum, 12 steps): 3.8 h on 16 vCPUs (Intel Xeon).", "Together these used 228 vCPU-hours.", "These runs were for 6 cuts of its faces together."]}}